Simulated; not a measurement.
{"formula": "Sc2Cu3Au", "space_group": "P4mm", "property": "optical response and colour of a metal", "method": {"name": "r²SCAN", "program": "dft", "known_error": "In our tests on 21 metals, its reflectance near 633 nm missed the measured one by 4 percentage points in the median, but by 19 to 28 in copper, TiN and AuAl₂, and in an earlier test by 38 in VN."}, "notes": ["The spectrum is that of independent particles, without local fields or spin–orbit coupling. The free electrons' damping isn't calculated, but taken as 0.1 eV. The transitions between bands are smeared by 0.1 eV, and their lifetimes, which would smooth peaks and dips, are left out.", "A reflectance is a flat surface's at normal incidence, and the colour is that of its mirror reflection in daylight. They and ε are means over polarisations. The film is free-standing and has that mean ε, and the sunlight is AM1.5G. The sphere is far smaller than the wavelength, and a value for a range is a mean over photon energy. The dip is the lowest clear local minimum from 390 to 750 nm, and its place is only rough.", "r²SCAN puts the filled d bands of Cu too high, so any transitions from them begin too low, in a true metal by some tenths of an eV.", "The lowest plasmon is taken as the first energy at which ε₁ rises through zero with an ε₂ under 2, or under 5 if that zero is sharp. The strongest peak of energy loss can lie far higher. Over 8 eV ε₁ often grazes zero, so the plasmon can be many eV wide, and another zero could have counted. Its energy hasn't been tested against measurement."], "structure": {"cell": {"a": 3.356, "c": 8.397}, "sites": [["Sc", "1a", 0, 0, 0], ["Sc", "1b", 0.5, 0.5, 0.4864], ["Cu", "1a", 0, 0, 0.3206], ["Cu", "1a", 0, 0, 0.6504], ["Cu", "1b", 0.5, 0.5, 0.1709], ["Au", "1b", 0.5, 0.5, 0.8236]], "relaxed_in": "r²SCAN", "starting_structure": "a calculated one from the Open Quantum Materials Database"}, "values": {"unscreened_plasma_energy_of_free_electrons_eV": 4.24, "least_unscreened_plasma_energy_over_polarisations_eV": 3.47, "polarisation_of_plasmon_and_onset": "across c", "lowest_plasmon_eV": 12.02, "interband_onset_eV": null, "reflectance_percent": {"450 nm": 48, "550 nm": 48, "633 nm": 43, "650 nm": 43}, "permittivity_at_633_nm": {"ε1": 8.2, "ε2": 15}, "dip_in_reflectance": {"wavelength_nm": 670, "reflectance_percent": 42}, "interband_ε2": {"0.5 eV": 21, "0.75 eV": 11, "1 eV": 11, "1.25 eV": 17, "1.5 eV": 15, "2 eV": 15, "3 eV": 10, "5 eV": 9.8}, "colour_CIELAB": {"L*": 75, "a*": -4, "b*": -1, "C*": 4}, "sunlight_absorbed_by_an_opaque_piece_percent": 50, "daylight_through_a_10_nm_film_percent": 25, "width_of_hyperbolic_range_eV": 0.0, "absorption_of_a_small_sphere_in_water_um2_per_um3": {"400 to 700 nm": 15, "700 to 1350 nm": 7.5}, "mean_interband_ε2_from_800_to_2500_nm": 14}, "ground_state": {"method": "r²SCAN", "program": "dft", "energy_above_hull_meV_per_atom": 30, "magnetic_order": "none"}, "notes_on_the_results": {"notes": ["The free electrons' plasma energy is 4.24 eV (4.6 across c and 3.5 along c). The plasmon is given for light polarised across c, where the crystal conducts best. That polarisation's ε₁ first rises through zero at 1.03 eV, but with an ε₂ of 14 that is too damped to count as a plasmon. The lowest zero that is sharp, or has little loss, is the plasmon at 12.02 eV.", "Up to 8 eV, the mean ε₂ of the transitions between bands has local peaks of 18 at 2.4 eV and 15 at 4.4 eV. For light polarised across c, the ε₂ of the transitions between bands is already over 1 at 0.3 eV, the lowest energy that is looked at, so no onset is given. A clear window, in which it stays under 1 just above the plasmon, is looked for only where the plasmon lies under 5 eV.", "At 633 nm, depending on the polarisation, it reflects 41% across c and 48% along c, a contrast of 7 points.", "The absorption of a small sphere of it in water has no strong, clear peak between 0.5 and 5 eV, but rises to 54 μm² per μm³ by 5 eV. The sphere's plasmon needs ε₁ near −3.5 and a small ε₂.", "From 2.70 eV to 3.11 eV, ε₁ is negative for one polarisation and positive for another, and that is the widest of several such stretches. But to count as hyperbolic it has to be larger in size than ε₂ in both, and no such range is 0.05 eV wide. Within that stretch it comes nearest at 2.97 eV, where ε is 2.2 + 11i across c and −2.1 + 10i along c."]}, "run_times": {"this_property": ["r²SCAN single point with independent-particle optics (6 atoms, 648 k-points, 324-point k-mesh for the optics, 90 bands, k·p interpolation between the k-points): 43 s on 4 vCPUs (AMD EPYC)."]}}